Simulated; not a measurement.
{"formula": "Rb2Nb6VCl18", "space_group": "R-3", "property": "infrared spectrum", "method": {"name": "r²SCAN+U (U = 1 eV on V), from the harmonic vibrations at Γ and the Born charges, with those charges from Berry phases, and with the electronic permittivity in HSE06", "program": "dft", "known_error": "In our tests of r²SCAN on 200 measured infrared and Raman lines of 41 crystals, half of the frequencies were within 1.6% and nine in ten within 7%, soft ones worst, but no intensity was compared with a measurement; none of those tests was on a magnet."}, "notes": ["In our tests HSE06's electronic permittivity was 5% below the measured one in MnO, and 7 to 25% below PBEsol+U's in four oxides.", "By symmetry, the optical modes are 13Ag + 13Eg, seen in Raman spectra alone; and 13Au + 13Eu, seen in infrared spectra alone.", "Only a few kinds of bond are examined in naming a mode's motion, so it may also stretch others.", "The lines are at their harmonic, transverse frequencies. Stability away from Γ wasn't calculated. Intensities are areas, averaged over directions and for a mole of the formula as it's written. A relative one has the largest as 100, and is null where symmetry forbids the line. Brackets give the direction of the field that is absorbed. Only the main shares of the kinetic energy are given.", "The remaining notes are on the crystal's structure and ground state.", "In our tests on five chlorides and bromides, the gap in r²SCAN with a U was up to 1.5 eV too narrow.", "r²SCAN+U can choose the wrong magnetic order, or give one to a crystal that really has none."], "caution": "The crystal's structure or ground state is in some doubt; see the notes after the results.", "structure": {"cell": {"a": 9.256, "c": 25.409}, "sites": [["Rb", "6c", 0, 0, 0.277], ["Nb", "18f", 0.045, 0.2009, 0.5469], ["V", "3a", 0, 0, 0], ["Cl", "18f", 0.0242, 0.2374, 0.9418], ["Cl", "18f", 0.0471, 0.2469, 0.1672], ["Cl", "18f", 0.0521, 0.2364, 0.3894]], "relaxed_in": "r²SCAN+U (U = 1 eV on V)", "starting_structure": "a calculated one from the Materials Cloud three-dimensional crystals database, as copied in the data set Massive Atomic Diversity"}, "values": {"infrared_active_lines": 26, "strongest_line_cm-1": 219, "its_intensity_km_per_mol": 1049, "total_intensity_km_per_mol": 3773, "highest_polar_longitudinal_frequency_cm-1": 350, "lines": [{"frequency_cm-1": 57, "symmetry": "Eg", "relative_intensity": null, "raman_active": true, "kinetic_energy": "Rb 92%"}, {"frequency_cm-1": 57, "symmetry": "Eu (⊥ c)", "relative_intensity": 9, "raman_active": false, "kinetic_energy": "Rb 85%"}, {"frequency_cm-1": 62, "symmetry": "Ag", "relative_intensity": null, "raman_active": true, "kinetic_energy": "Rb 91%"}, {"frequency_cm-1": 67, "symmetry": "Eg", "relative_intensity": null, "raman_active": true, "kinetic_energy": "Cl 70%, Nb 24%"}, {"frequency_cm-1": 68, "symmetry": "Au (∥ c)", "relative_intensity": 6, "raman_active": false, "kinetic_energy": "Rb 85%"}, {"frequency_cm-1": 80, "symmetry": "Ag", "relative_intensity": null, "raman_active": true, "kinetic_energy": "Cl 66%, Nb 27%"}, {"frequency_cm-1": 112, "symmetry": "Eu (⊥ c)", "relative_intensity": 0, "raman_active": false, "kinetic_energy": "Cl 92%"}, {"frequency_cm-1": 115, "symmetry": "Eg", "relative_intensity": null, "raman_active": true, "kinetic_energy": "Cl 99%"}, {"frequency_cm-1": 116, "symmetry": "Eu (⊥ c)", "relative_intensity": 0, "raman_active": false, "kinetic_energy": "Cl 74%, V 19%"}, {"frequency_cm-1": 120, "symmetry": "Au (∥ c)", "relative_intensity": 0, "raman_active": false, "kinetic_energy": "Cl 70%, V 19%"}, {"frequency_cm-1": 121, "symmetry": "Eu (⊥ c)", "relative_intensity": 2, "raman_active": false, "kinetic_energy": "Cl 84%"}, {"frequency_cm-1": 130, "symmetry": "Ag", "relative_intensity": null, "raman_active": true, "kinetic_energy": "Cl 94%"}, {"frequency_cm-1": 134, "symmetry": "Au (∥ c)", "relative_intensity": 2, "raman_active": false, "kinetic_energy": "Cl 80%, Nb 17%"}, {"frequency_cm-1": 136, "symmetry": "Ag", "relative_intensity": null, "raman_active": true, "kinetic_energy": "Cl 98%"}, {"frequency_cm-1": 147, "symmetry": "Eg", "relative_intensity": null, "raman_active": true, "kinetic_energy": "Cl 77%, Nb 23%"}, {"frequency_cm-1": 148, "symmetry": "Au (∥ c)", "relative_intensity": 3, "raman_active": false, "kinetic_energy": "Cl 89%"}, {"frequency_cm-1": 152, "symmetry": "Eu (⊥ c)", "relative_intensity": 6, "raman_active": false, "kinetic_energy": "Cl 83%"}, {"frequency_cm-1": 153, "symmetry": "Eg", "relative_intensity": null, "raman_active": true, "kinetic_energy": "Cl 83%, Nb 17%"}, {"frequency_cm-1": 156, "symmetry": "Ag", "relative_intensity": null, "raman_active": true, "kinetic_energy": "Cl 96%"}, {"frequency_cm-1": 157, "symmetry": "Au (∥ c)", "relative_intensity": 3, "raman_active": false, "kinetic_energy": "Cl 94%"}, {"frequency_cm-1": 158, "symmetry": "Eg", "relative_intensity": null, "raman_active": true, "kinetic_energy": "Cl 53%, Nb 47%"}, {"frequency_cm-1": 165, "symmetry": "Au (∥ c)", "relative_intensity": 4, "raman_active": false, "kinetic_energy": "V 42%, Cl 40%, Nb 18%"}, {"frequency_cm-1": 166, "symmetry": "Ag", "relative_intensity": null, "raman_active": true, "kinetic_energy": "Cl 60%, Nb 39%"}, {"frequency_cm-1": 168, "symmetry": "Eg", "relative_intensity": null, "raman_active": true, "kinetic_energy": "Cl 61%, Nb 39%"}, {"frequency_cm-1": 169, "symmetry": "Eu (⊥ c)", "relative_intensity": 1, "raman_active": false, "kinetic_energy": "Cl 53%, Nb 42%"}, {"frequency_cm-1": 175, "symmetry": "Ag", "relative_intensity": null, "raman_active": true, "kinetic_energy": "Cl 63%, Nb 37%"}, {"frequency_cm-1": 178, "symmetry": "Eg", "relative_intensity": null, "raman_active": true, "kinetic_energy": "Cl 66%, Nb 34%"}, {"frequency_cm-1": 182, "symmetry": "Au (∥ c)", "relative_intensity": 2, "raman_active": false, "kinetic_energy": "Cl 73%, Nb 25%"}, {"frequency_cm-1": 192, "symmetry": "Eu (⊥ c)", "relative_intensity": 9, "raman_active": false, "kinetic_energy": "Cl 61%, V 24%"}, {"frequency_cm-1": 207, "symmetry": "Eg", "relative_intensity": null, "raman_active": true, "kinetic_energy": "Cl 75%, Nb 25%", "motion": "stretches Nb–Cl"}, {"frequency_cm-1": 218, "symmetry": "Au (∥ c)", "relative_intensity": 57, "raman_active": false, "kinetic_energy": "Cl 74%", "motion": "stretches V–Cl and Nb–Cl"}, {"frequency_cm-1": 219, "symmetry": "Eu (⊥ c)", "relative_intensity": 100, "raman_active": false, "kinetic_energy": "Cl 73%, V 15%", "motion": "stretches V–Cl and Nb–Cl"}, {"frequency_cm-1": 228, "symmetry": "Ag", "relative_intensity": null, "raman_active": true, "kinetic_energy": "Cl 76%, Nb 24%"}, {"frequency_cm-1": 229, "symmetry": "Ag", "relative_intensity": null, "raman_active": true, "kinetic_energy": "Cl 77%, Nb 23%"}, {"frequency_cm-1": 233, "symmetry": "Au (∥ c)", "relative_intensity": 0, "raman_active": false, "kinetic_energy": "Nb 59%, Cl 30%"}, {"frequency_cm-1": 236, "symmetry": "Eu (⊥ c)", "relative_intensity": 0, "raman_active": false, "kinetic_energy": "Nb 52%, Cl 32%, V 17%"}, {"frequency_cm-1": 248, "symmetry": "Eu (⊥ c)", "relative_intensity": 0, "raman_active": false, "kinetic_energy": "Cl 87%", "motion": "stretches Nb–Cl"}, {"frequency_cm-1": 253, "symmetry": "Au (∥ c)", "relative_intensity": 0, "raman_active": false, "kinetic_energy": "Cl 85%", "motion": "stretches Nb–Cl"}, {"frequency_cm-1": 263, "symmetry": "Ag", "relative_intensity": null, "raman_active": true, "kinetic_energy": "Cl 71%, Nb 29%", "motion": "stretches Nb–Cl"}, {"frequency_cm-1": 264, "symmetry": "Eg", "relative_intensity": null, "raman_active": true, "kinetic_energy": "Cl 98%", "motion": "stretches Nb–Cl"}, {"frequency_cm-1": 272, "symmetry": "Au (∥ c)", "relative_intensity": 13, "raman_active": false, "kinetic_energy": "Cl 76%, Nb 24%", "motion": "stretches Nb–Cl"}, {"frequency_cm-1": 275, "symmetry": "Eu (⊥ c)", "relative_intensity": 28, "raman_active": false, "kinetic_energy": "Cl 77%, Nb 23%", "motion": "stretches Nb–Cl"}, {"frequency_cm-1": 282, "symmetry": "Eg", "relative_intensity": null, "raman_active": true, "kinetic_energy": "Cl 62%, Nb 38%", "motion": "stretches Nb–Cl"}, {"frequency_cm-1": 283, "symmetry": "Ag", "relative_intensity": null, "raman_active": true, "kinetic_energy": "Cl 63%, Nb 37%", "motion": "stretches Nb–Cl"}, {"frequency_cm-1": 312, "symmetry": "Eg", "relative_intensity": null, "raman_active": true, "kinetic_energy": "Cl 97%", "motion": "stretches Nb–Cl"}, {"frequency_cm-1": 327, "symmetry": "Eu (⊥ c)", "relative_intensity": 2, "raman_active": false, "kinetic_energy": "Cl 68%, Nb 32%", "motion": "stretches Nb–Cl"}, {"frequency_cm-1": 333, "symmetry": "Au (∥ c)", "relative_intensity": 34, "raman_active": false, "kinetic_energy": "Cl 65%, Nb 34%", "motion": "stretches Nb–Cl"}, {"frequency_cm-1": 336, "symmetry": "Eu (⊥ c)", "relative_intensity": 78, "raman_active": false, "kinetic_energy": "Cl 65%, Nb 35%", "motion": "stretches Nb–Cl"}, {"frequency_cm-1": 338, "symmetry": "Au (∥ c)", "relative_intensity": 0, "raman_active": false, "kinetic_energy": "Cl 69%, Nb 31%", "motion": "stretches Nb–Cl"}, {"frequency_cm-1": 352, "symmetry": "Ag", "relative_intensity": null, "raman_active": true, "kinetic_energy": "Cl 73%, Nb 27%", "motion": "stretches Nb–Cl"}, {"frequency_cm-1": 364, "symmetry": "Eg", "relative_intensity": null, "raman_active": true, "kinetic_energy": "Cl 54%, Nb 46%", "motion": "stretches Nb–Cl"}, {"frequency_cm-1": 369, "symmetry": "Ag", "relative_intensity": null, "raman_active": true, "kinetic_energy": "Cl 55%, Nb 45%", "motion": "stretches Nb–Cl"}]}, "ground_state": {"method": "r²SCAN+U", "program": "dft", "energy_above_hull_meV_per_atom": 0, "magnetic_order": "ferromagnetic", "kind_of_order_is_decided_in_this_method": false}, "notes_on_the_results": {"notes": ["The Born charges, as means over directions and each element's atoms, are 1.47 for Rb, 2.00 for Nb, 2.53 for V and −0.97 for Cl. A line's dipole needn't follow from the mean Born charges, since their principal values run from 1.40 to 3.18 for Nb and from −2.63 to −0.21 for Cl.", "The remaining notes are on the crystal's structure and ground state.", "The magnetic order is undecided, since the lowest states are too close to rank with confidence. The spins lie 9.3 Å or more apart and hardly couple, so they would be paramagnetic at all but the lowest temperatures."]}, "run_times": {"this_property": ["r²SCAN+U finite-difference Γ-point phonons with their ground state (27 atoms, 50 k-points, spin-polarised): 16 min on 16 vCPUs (Intel Xeon).", "r²SCAN+U single point with Berry-phase polarisation, 28 runs (27 atoms, 4×4×4 k-mesh, spin-polarised): 24 s to 3.5 min each on 16 vCPUs, summing to 51 min.", "HSE06 single point (27 atoms, 16 k-points, spin-polarised): 53 s on 16 vCPUs (AMD EPYC).", "HSE06 DFPT permittivity and Born charges with their ground state (27 atoms, 16 k-points, further k-points of its own for the field's response, spin-polarised): 25 min on 32 vCPUs (Intel Xeon).", "Together these used 31 vCPU-hours."]}}